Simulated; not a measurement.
{"series": "Core levels after adsorption of the compounds MCl4 on amorphous InGaZnO₄ with 6.9 OH per nm²", "what_changes": "the central atom M", "about": "These values are gathered from the members' own records, and the series may have further members that aren't given here. A pair of members is compared in the methods that have both. The methods disagree on it if two put it in opposite orders, each by more than any stated margin, and it's otherwise too close to tell if one is within that margin. Signs are counted likewise. A percentage is null where the mean size is within the margin. Agreement between methods doesn't show that they're right.", "quantities": [{"quantity": "shift of the named atom's line from the free molecule's, in eV", "methods_and_checks": ["Plane-wave PAW DFT in VASP 6.6.1, as the difference of total energies with and without a core hole, corrected on a surface for the hole's periodic images. Each functional takes the same structure, which r²SCAN+rVV10 in our DFT code relaxed, mostly from a learned potential's proposal. Each element's binding energies are tied to one measured line, so the functionals' agreement on their size shows little, and it's their changes between members that test them. The runs have a frozen core, and on our test molecules r²SCAN's 2p shifts of Al, Si, P and S were on average 6 to 7% larger than all-electron PySCF's, by up to 0.6 eV, and some metals' were off by as large a share or more. A small shift whose initial- and final-state parts nearly cancel can be off by a larger one. A member with unlike atoms of an element gives the sort that its note names. Unless the quantity names an element, that atom can be of another element from one member to the next, as the one that binds comes first. Outside metals each face has its own zero, its vacuum level, so a change of binding energy between faces includes that of their potentials, and spectra wouldn't show it as it stands. Members can differ in their site and coverage, and their own records have the known errors."], "members": [{"member": "SiCl4", "note": "2p3/2 of Si in SiCl4, bonded to 4 Cl, and to 2 O of the surface; counted from free SiCl4's Si bonded to 4 Cl; its sort is unchecked against measurements", "r²SCAN": -1.91, "HSE06": -1.83, "PBEsol": -2.02}, {"member": "TiCl4", "note": "2p3/2 of Ti in TiCl4, bonded to 4 Cl, and to O of the surface; counted from free TiCl4's Ti bonded to 4 Cl; its own record has a doubt; its sort is unchecked against measurements. Its energy was slow to settle, probably as electrons drifted into a level that the hole pulls down, so every functional's value may include some or all of that transfer.", "r²SCAN": -2.52, "HSE06": -2.32, "PBEsol": -2.55}, {"member": "ZrCl4", "note": "3d5/2 of Zr in ZrCl4, bonded to 4 Cl, and to 2 O of the surface; counted from free ZrCl4's Zr bonded to 4 Cl; its own record has a doubt; its sort is unchecked against measurements", "r²SCAN": -2.41, "HSE06": -2.3, "PBEsol": -2.49}, {"member": "HfCl4", "note": "4f7/2 of Hf in HfCl4, bonded to 4 Cl, and to 2 O of the surface; counted from free HfCl4's Hf bonded to 4 Cl; its own record has a doubt; its sort is unchecked against measurements", "r²SCAN": -2.53, "HSE06": -2.47, "PBEsol": -2.62}], "agreement": {"margin": 0.1, "all methods": {"on_each_member's_sign": {"agree": 4, "disagree": 0}, "on_each_pair's_order": {"agree": 4, "disagree": 0, "too_close_to_tell": 2}}, "HSE06 against r²SCAN": {"on_each_member's_sign": {"agree": 4, "disagree": 0}, "on_each_pair's_order": {"agree": 4, "disagree": 0, "too_close_to_tell": 2}, "mean_difference": 0.112, "mean_absolute_difference_as_percent_of_the_mean_size": 4.8, "mean_absolute_difference_in_changes_between_members_as_percent_of_their_mean_size": 22.8}, "PBEsol against r²SCAN": {"on_each_member's_sign": {"agree": 4, "disagree": 0}, "on_each_pair's_order": {"agree": 4, "disagree": 0, "too_close_to_tell": 2}, "mean_difference": -0.0775, "mean_absolute_difference_as_percent_of_the_mean_size": 3.3, "mean_absolute_difference_in_changes_between_members_as_percent_of_their_mean_size": 12.7}}}, {"quantity": "Cl 2p3/2 binding energy from the clean face's vacuum level, in eV", "methods_and_checks": ["Plane-wave PAW DFT in VASP 6.6.1, as the difference of total energies with and without a core hole, corrected on a surface for the hole's periodic images. Each functional takes the same structure, which r²SCAN+rVV10 in our DFT code relaxed, mostly from a learned potential's proposal. Each element's binding energies are tied to one measured line, so the functionals' agreement on their size shows little, and it's their changes between members that test them. The runs have a frozen core, and on our test molecules r²SCAN's 2p shifts of Al, Si, P and S were on average 6 to 7% larger than all-electron PySCF's, by up to 0.6 eV, and some metals' were off by as large a share or more. A small shift whose initial- and final-state parts nearly cancel can be off by a larger one. A member with unlike atoms of an element gives the sort that its note names. Unless the quantity names an element, that atom can be of another element from one member to the next, as the one that binds comes first. Outside metals each face has its own zero, its vacuum level, so a change of binding energy between faces includes that of their potentials, and spectra wouldn't show it as it stands. Members can differ in their site and coverage, and their own records have the known errors."], "members": [{"member": "SiCl4", "note": "2p3/2 of Cl in SiCl4, bonded to Si, and to Zn of the surface; its sort is unchecked against measurements", "r²SCAN": 203.55, "HSE06": 203.57, "PBEsol": 203.5}, {"member": "TiCl4", "note": "2p3/2 of Cl in TiCl4, bonded to Ti, and to In of the surface; its sort is unchecked against measurements", "r²SCAN": 203.93, "HSE06": 204.03, "PBEsol": 203.86}, {"member": "ZrCl4", "note": "2p3/2 of Cl in ZrCl4, bonded to Zr, and to Zn of the surface; its own record has a doubt; its sort is unchecked against measurements", "r²SCAN": 203.54, "HSE06": 203.6, "PBEsol": 203.48}, {"member": "HfCl4", "note": "2p3/2 of Cl in HfCl4, bonded to Hf, and to Zn of the surface; its own record has a doubt; its sort is unchecked against measurements", "r²SCAN": 203.62, "HSE06": 203.68, "PBEsol": 203.55}], "agreement": {"margin": 0.1, "all methods": {"on_each_member's_sign": {"agree": 4, "disagree": 0}, "on_each_pair's_order": {"agree": 3, "disagree": 0, "too_close_to_tell": 3}}, "HSE06 against r²SCAN": {"on_each_member's_sign": {"agree": 4, "disagree": 0}, "on_each_pair's_order": {"agree": 3, "disagree": 0, "too_close_to_tell": 3}, "mean_difference": 0.06, "mean_absolute_difference_as_percent_of_the_mean_size": 0.0, "mean_absolute_difference_in_changes_between_members_as_percent_of_their_mean_size": 19.4}, "PBEsol against r²SCAN": {"on_each_member's_sign": {"agree": 4, "disagree": 0}, "on_each_pair's_order": {"agree": 3, "disagree": 0, "too_close_to_tell": 3}, "mean_difference": -0.0625, "mean_absolute_difference_as_percent_of_the_mean_size": 0.0, "mean_absolute_difference_in_changes_between_members_as_percent_of_their_mean_size": 5.6}}}, {"quantity": "shift from the substrate's own line, of a surface atom that the species has changed, in eV", "methods_and_checks": ["Plane-wave PAW DFT in VASP 6.6.1, as the difference of total energies with and without a core hole, corrected on a surface for the hole's periodic images. Each functional takes the same structure, which r²SCAN+rVV10 in our DFT code relaxed, mostly from a learned potential's proposal. Each element's binding energies are tied to one measured line, so the functionals' agreement on their size shows little, and it's their changes between members that test them. The runs have a frozen core, and on our test molecules r²SCAN's 2p shifts of Al, Si, P and S were on average 6 to 7% larger than all-electron PySCF's, by up to 0.6 eV, and some metals' were off by as large a share or more. A small shift whose initial- and final-state parts nearly cancel can be off by a larger one. A member with unlike atoms of an element gives the sort that its note names. Unless the quantity names an element, that atom can be of another element from one member to the next, as the one that binds comes first. Outside metals each face has its own zero, its vacuum level, so a change of binding energy between faces includes that of their potentials, and spectra wouldn't show it as it stands. Members can differ in their site and coverage, and their own records have the known errors."], "members": [{"member": "SiCl4", "note": "2p3/2 of surface Zn bonded to 4 O, and to Cl of the species; its sort is unchecked against measurements", "r²SCAN": 0.25, "HSE06": 0.25, "PBEsol": 0.21}, {"member": "TiCl4", "note": "3d5/2 of surface In bonded to 4 O, and to Cl of the species; its sort is unchecked against measurements", "r²SCAN": 0.73, "HSE06": 0.77, "PBEsol": 0.69}, {"member": "ZrCl4", "note": "2p3/2 of surface Zn bonded to 4 O, and to Cl of the species; its own record has a doubt; its sort is unchecked against measurements", "r²SCAN": 0.2, "HSE06": 0.19, "PBEsol": 0.14}, {"member": "HfCl4", "note": "2p3/2 of surface Zn bonded to 4 O, and to Cl of the species; its own record has a doubt; its sort is unchecked against measurements", "r²SCAN": 0.21, "HSE06": 0.2, "PBEsol": 0.15}], "agreement": {"margin": 0.1, "all methods": {"on_each_member's_sign": {"agree": 4, "disagree": 0}, "on_each_pair's_order": {"agree": 3, "disagree": 0, "too_close_to_tell": 3}}, "HSE06 against r²SCAN": {"on_each_member's_sign": {"agree": 4, "disagree": 0}, "on_each_pair's_order": {"agree": 3, "disagree": 0, "too_close_to_tell": 3}, "mean_difference": 0.005, "mean_absolute_difference_as_percent_of_the_mean_size": 4.3, "mean_absolute_difference_in_changes_between_members_as_percent_of_their_mean_size": 9.8}, "PBEsol against r²SCAN": {"on_each_member's_sign": {"agree": 4, "disagree": 0}, "on_each_pair's_order": {"agree": 3, "disagree": 0, "too_close_to_tell": 3}, "mean_difference": -0.05, "mean_absolute_difference_as_percent_of_the_mean_size": 14.4, "mean_absolute_difference_in_changes_between_members_as_percent_of_their_mean_size": 4.9}}}]}